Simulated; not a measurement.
{"formula": "InGaS3", "space_group": "P1", "property": "orbital make-up of the electronic states", "method": {"name": "r²SCAN+rVV10, with Löwdin's projections of the states", "program": "our DFT code", "known_error": "In our tests on 61 crystals, our DFT code and VASP agreed within 0.05 eV on a centre and 1 point on a share nine times in ten, but another choice of orbitals often changes a share by 10 to 60% of itself, and typically moves a centre by 0.1 eV, or by 0.3 for an early metal's d and 0.7 for a metal's p."}, "notes": ["Our DFT code projects the states on free atoms' orbitals, made orthogonal by Löwdin's method, and our own script averages over energy, so counts and shares are approximate.", "A shell's centre is the mean energy of the middle 80% of its filled states, over all its element's atoms, and its marks are the means around their 10% and 90% points. Its count includes its share of the bonds, so a formally empty shell has one too.", "Energies are from the valence-band top, and states are counted down to −17 eV. A shell may have gaps between its marks, so its centre is a mean and needn't be a level. Weight in a distant band can pull a mark far out, and the centre too.", "The shares of the highest filled and the lowest empty state are means over any states that are degenerate with them. Those within 0.3 eV can differ, since a flatter band nearby can outweigh that state.", "The rest of the states lies in shells that aren't named, such as most elements' outer s, or in no orbital, as between the atoms.", "These states are calculated without spin–orbit coupling, which would split In 5p."], "caution": "The crystal's structure or ground state is in some doubt; see the notes after the results.", "values": {"filled_shells": {"In 5s": {"electrons_per_atom": 0.9, "centre_eV": -6.81, "lower_mark_eV": -13.5, "upper_mark_eV": -4.0}, "In 5p": {"electrons_per_atom": 1.5, "centre_eV": null, "lower_mark_eV": null, "upper_mark_eV": -2.3}, "Ga 4s": {"electrons_per_atom": 1.0, "centre_eV": -7.44, "lower_mark_eV": -13.5, "upper_mark_eV": -3.9}, "Ga 4p": {"electrons_per_atom": 1.7, "centre_eV": null, "lower_mark_eV": null, "upper_mark_eV": -1.7}, "S 3p": {"electrons_per_atom": 4.6, "centre_eV": -2.76, "lower_mark_eV": -5.8, "upper_mark_eV": -0.7}}, "shares_within_0.3_eV_of_the_valence_band_top_percent": {"S 3p": 94, "Ga 4p": 2, "In 5p": 1, "the rest": 3}, "shares_within_0.3_eV_of_the_conduction_band_bottom_percent": {"In 5s": 39, "S 3p": 33, "Ga 4s": 5, "In 5p": 3, "Ga 4p": 3, "the rest": 18}, "shares_of_the_highest_filled_state_percent": {"S 3p": 97, "the rest": 3}, "shares_of_the_lowest_empty_state_percent": {"In 5s": 41, "S 3p": 28, "Ga 4s": 7, "Ga 4p": 2, "In 5p": 2, "the rest": 20}}, "structure": {"cell": {"a": 6.625, "b": 6.616, "c": 15.143, "alpha": 82.13, "beta": 85.87, "gamma": 60}, "sites": [["In", "1a", 0, 0, 0], ["In", "1a", -0.0095, 0.5864, 0.2643], ["In", "1a", 0.3277, 0.9339, 0.2645], ["In", "1a", 0.3368, 0.3343, 0.0005], ["In", "1a", 0.6746, 0.2399, 0.2723], ["Ga", "1a", 0.0218, 0.4032, 0.7084], ["Ga", "1a", 0.3099, 0.7591, 0.7085], ["Ga", "1a", 0.3476, 0.4928, 0.5139], ["Ga", "1a", 0.6655, 0.8425, 0.5782], ["Ga", "1a", 0.6649, 0.6664, 0.0155], ["S", "1a", 0.0018, 0.9477, 0.1635], ["S", "1a", 0.0101, 0.0767, 0.7611], ["S", "1a", 0.3236, 0.4188, 0.7597], ["S", "1a", 0.3276, 0.5646, 0.3522], ["S", "1a", 0.327, 0.8299, 0.5511], ["S", "1a", 0.3373, 0.291, 0.1636], ["S", "1a", 0.3653, 0.6865, 0.9403], ["S", "1a", 0.6584, 0.6185, 0.1629], ["S", "1a", 0.6633, 0.8862, 0.3526], ["S", "1a", 0.6859, 0.1676, 0.5398], ["S", "1a", 0.6654, 0.7433, 0.7325], ["S", "1a", 0.6676, 0.9907, 0.9388], ["S", "1a", 0.9715, 0.3829, 0.9431], ["S", "1a", 0.9998, 0.229, 0.3522], ["S", "1a", 1.0054, 0.492, 0.551]], "relaxed_in": "r²SCAN+rVV10", "starting_structure": "a calculated one from the Materials Project"}, "ground_state": {"method": "r²SCAN+rVV10", "program": "our DFT code", "energy_above_hull_meV_per_atom": 51, "magnetic_order": "none"}, "notes_on_the_results": {"notes": ["Part of In 5p lies far down, among the s bands, which pull its lower mark down to −13.7 eV, and can pull its centre too, which comes out at −6.51 eV, so neither is given as a value.", "Part of Ga 4p lies far down, among the s bands, which pull its lower mark down to −13.2 eV, and can pull its centre too, which comes out at −6.05 eV, so neither is given as a value.", "The remaining notes are on the crystal's structure and ground state.", "The crystal's relaxation moved far from the starting structure.", "The crystal lies 51 meV per atom above another structure of this formula, one from the Materials Project in space group Cmc2_1.", "At its size, the gap in r²SCAN+rVV10 is typically 20 to 40% too narrow, by our tests, and can be under half the real one."]}, "run_times": {"this_property": ["Our DFT code, r²SCAN+rVV10 single point with density of states (25 atoms, 75 k-points, 400-point k-mesh for the density of states): 4.2 min on 16 vCPUs (Intel Xeon)."]}}